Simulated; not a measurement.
{"formula": "CoFeO(PO4)", "space_group": "Pnma", "property": "band gap and magnetic moments under pressure", "method": {"name": "r²SCAN+U (U = 2.3 eV on Co and 2.5 eV on Fe), from cells of slightly less and more volume with the shape and atoms relaxed, at 0 K", "program": "dft", "known_error": "In our tests of r²SCAN on nine mostly stiff crystals without moments, the gap's dE/d ln V was on average 1.0 eV from the measured one and its dE/dP 7 meV per GPa, though a soft crystal's error per GPa can be many times that, and those tests say nothing of a magnet's slopes."}, "notes": ["The remaining notes are on the crystal's structure and ground state.", "In our tests on oxides, the gap in r²SCAN with a U missed measured ones by 0.5 eV on average, and was about as often too wide as too narrow.", "r²SCAN+U can choose the wrong magnetic order, or give one to a crystal that really has none."], "caution": "Some of these results are doubtful; see the notes after them.", "structure": {"cell": {"a": 7.251, "b": 6.474, "c": 7.474}, "sites": [["Co", "4a", 0, 0, 0], ["Fe", "4c", 0.1486, 0.25, 0.2879], ["P", "4c", 0.3751, 0.25, 0.8625], ["O", "4c", 0.0489, 0.25, 0.5248], ["O", "4c", 0.201, 0.25, 0.9821], ["O", "4c", 0.4002, 0.25, 0.3527], ["O", "8d", 0.1299, 0.5587, 0.2398]], "relaxed_in": "r²SCAN+U (U = 2.3 eV on Co and 2.5 eV on Fe)", "starting_structure": "a measured one from the Crystallography Open Database"}, "values": {"gap_slope_with_pressure_meV_per_GPa": 3.7, "gap_slope_with_log_volume_eV": -0.55, "least_direct_gap_slope_with_log_volume_eV": null, "log_moment_slope_with_log_volume": 0.07, "hydrostatic_bulk_modulus_GPa": 150}, "ground_state": {"method": "r²SCAN+U", "program": "dft", "energy_above_hull_meV_per_atom": 0, "band_gap_eV": 2.32, "magnetic_order": "antiferromagnetic"}, "notes_on_the_results": {"notes": ["With 2% less and more volume (steps of 0.02 in ln V), and the shape and atoms relaxed, in the same magnetic order, the pressure changes by +3.16 and −2.84 GPa, which is a bulk modulus of 150 GPa. Each 1% of volume changes a by 0.33%, b by 0.22% and c by 0.45%.", "The r²SCAN+U gap changes by +9 meV when squeezed and by −13 meV when stretched, so dE/d ln V is −0.55 eV and dE/dP is 3.7 meV per GPa.", "The least direct gap changes by −5 meV when squeezed and by −12 meV when stretched. Those make no single slope. The squeezed side alone gives a dE/d ln V of 0.27 eV and the stretched side −0.60, and neither counts as a result.", "The integral of the spin density's size, which is 0.95 μB per atom, changes by −0.14% when squeezed and by +0.14% when stretched, so d ln m/d ln V is 0.07.", "A slope of under 1 eV in the volume is within the method's error, so even its sign is unsure."]}, "run_times": {"this_property": ["r²SCAN+U relaxation in a fixed cell, 8 runs (32 atoms, 120 k-points, spin-polarised): from 64 s (2 steps) to 3.2 min (6 steps) on 16 vCPUs (AMD EPYC), summing to 18 min.", "r²SCAN+U single point with band energies, 3 runs (32 atoms, 120 k-points, bands at 58 k-points, spin-polarised): 46 to 84 s each on 16 vCPUs (AMD EPYC), summing to 3.5 min.", "Together these used 5.9 vCPU-hours."]}}